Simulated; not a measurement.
{"molecule": "V(O)Me3", "what": "How trimethyloxovanadium ionises, takes up an electron and breaks into ions, in the gas", "formula": "C3H9OV", "ligands": {"Me": "methyl"}, "about": "Each species is calculated as one molecule in vacuum, in its lowest form found. Molecules are chosen to fill series, and some have never been made.", "series": ["The ions of M(O)Me3, in the gas", "The ions of V(O)X3, in the gas", "The ions of V(O)Meₙ, in the gas", "Ions by the loss of O from M(O)Me3, in the gas", "Ions by the loss of O from V(O)X3, in the gas", "Ions by the loss of O from V(O)Meₙ, in the gas", "Ions by the loss of Me from M(O)Me3, in the gas", "Ions by the loss of X from V(O)X3, in the gas", "Ions by the loss of Me from V(O)Meₙ, in the gas"], "method": {"program": "PySCF 2.15.1, with density fitting. Our own code converges most of its orbitals, by direct minimisation, moves the atoms, and does some of its sums in a faster order.", "structures": "Relaxed in ωB97X-D3(BJ) and def2-TZVP (def2-SVP on C and H past 12 atoms), with core potentials beyond Kr, and with diffuse s and p functions for an anion. Differences of its forces gave the harmonic vibrations. Hirshfeld's charges and spins rest on spherical, spin-restricted Hartree–Fock atoms in their ground configurations, with fractional fillings.", "search": "A neutral's shapes, conformers and spins were searched with the learned potential OrbMol-v2, and then with DFT. Each ion was relaxed in its likely spins, first in def2-SVP, from the neutral's structure, from forms that the potential proposed and, with up to 8 atoms, from stretched and bent ones. It's the lowest form that any start reached, even if its bonds changed. Other isomers weren't searched for, and may lie lower.", "energies": "Differences of single points on those structures, with all electrons and scalar relativity (X2C), in x2c-TZVPPall with diffuse s, p and d functions (on H, x2c-TZVPall with a diffuse s). Each electronic state is the lowest found in ωB97X-D3(BJ), and the other methods start from it. Open shells are unrestricted, and so is a singlet where that was found to lower it. The main method is ωB97M-V, whose VV10 term is added after convergence, and B2GP-PLYP is a double hybrid. Each species has the spin that is lowest in ωB97M-V, unless all three other functionals put another lower. PBE0, and r²SCAN more so, tend to spread a hole or an extra electron too widely, which makes such ions too stable. An anion counts only if it holds its electron, in ωB97M-V and at its own structure, since the energy of one that doesn't depends on the basis.", "CCSD(T)": "On BHandHLYP's determinant of the same state, in x2c-QZVPPall with diffuse s to f functions (on H, x2c-TZVPPall with diffuse s and p). The empty orbitals are cut to the natural ones with fillings over about 10⁻⁴, and MP2 adds the rest. The valence is correlated, with the outer core of groups 1 to 12 and the filled d shell of groups 13 and 14. It isn't extrapolated to a complete basis.", "shared_terms": "Every method's value includes the same spin–orbit shift, from two-component X2C with Boettger's screening, in a split-valence basis, with 30% exact and 70% non-collinear Slater exchange, whose spin part is scaled where a transition metal's spin would otherwise change. In tests that scaling itself lowered a state by up to 0.14 eV (2% of an ionisation energy), and which states had it isn't recorded. The shift can also miss much of a degenerate level's lowering, which matters most in small radicals of heavy metals. Adiabatic values and thresholds are for 0 K, with the same unscaled zero-point energies. Vertical ones have none. An affinity is positive where the anion lies below the neutral.", "neutrals_whose_search_was_refined_in_PBE0-D3(BJ)_in_dft": ["V(O)Me3", "VMe3", "V(O)Me2", "CH3"]}, "checks_against_measurements": ["On 24 measured vertical ionisation energies of transition metals' compounds (d⁰ and d¹⁰ halides and oxides, metallocenes and two carbonyls), ωB97M-V is off by a mean of 0.22 eV (2.3%), which passes the limit of 5% that was set beforehand, as do its trends. It had no case like this one, so this counts as unchecked.", "On 23 measured adiabatic ionisation energies of transition metals' compounds (small oxides, carbonyls, Cp compounds and three monofluorides), ωB97M-V is off by a mean of 0.22 eV (2.9%), which passes the limit of 5% that was set beforehand, as do its trends. It had no case like this one, so this counts as unchecked.", "On 36 measured adiabatic electron affinities of transition metals' compounds (mostly oxides and carbonyls, with only two halides), ωB97M-V is off by a mean of 0.20 eV (9.8%), which passes the limit of 12% that was set beforehand, as do its trends. It had no case like this one, so this counts as unchecked.", "On 14 measured vertical detachment energies (two thirds of them of metal halides' closed-shell anions), ωB97M-V is off by a mean of 0.13 eV (2.7%), but that is too few to judge. It gave no value for 1 more. Its mean signed error is -2.0%, and its largest is 0.22 eV. Its differences between related molecules are 17% off, and 5 of the 5 that are clearly not zero have the right sign. The other methods' mean errors are PBE0-D3(BJ) 11.1% on 14, r²SCAN-D4 15.0% on 14, B2GP-PLYP-D3(BJ) 5.4% on 14, CCSD(T) 1.2% on 14.", "On 16 measured thresholds of dissociative ionisation (of halomethanes, three hydrides and three carbonyls), ωB97M-V is off by a mean of 0.25 eV (2.1%), which passes the limit of 3% that was set beforehand, as do its trends. It had no case like this one, so this counts as unchecked.", "Vertical affinities and the other thresholds have no check of their own."], "check_of_the_search": "120 of these molecules, of up to 25 atoms, were drawn at random and calculated again from other starts, with twice the search. Of 63 main-group ones, 59 kept their ionisation energies and adiabatic affinity within 0.05 eV (about 0.5% of an ionisation energy), and in 1 a value changed by over 0.2 eV or only one search found the ion. Of 57 with a transition metal, 54 kept their ionisation energies and adiabatic affinity within 0.05 eV (about 0.5% of an ionisation energy), and in none a value changed by over 0.2 eV or only one search found the ion.", "check_in_a_second_code": "Psi4 1.11 repeated ωB97M-V's single points for 56 small molecules drawn at random, from its own first guess and with no search for the electronic state. Of 99 adiabatic ionisation energies and affinities, 88 agree within 0.02 eV (about 0.2% of an ionisation energy, or 1% of an affinity), and 9 differ by over 0.1 eV. In 8 of those Psi4's total energies are the higher, as they would be if it stopped in a higher state. The median difference is 0.3 meV. ", "doubts": ["Some of these results are doubtful; see the notes after them."], "ionisation": {"vertical_ionisation_energy": {"eV": {"ωB97M-V": 10.27, "PBE0-D3(BJ)": 10.01, "r²SCAN-D4": 9.83, "B2GP-PLYP-D3(BJ)": 10.32, "CCSD(T)": 10.15}, "agreement": "They agree on its sign, and span 0.49 eV (5% of ωB97M-V's).", "of_which_eV": {"spin–orbit": 0.0}}, "adiabatic_ionisation_energy": {"the_ion_is": "rearranged", "eV": {"ωB97M-V": 7.36, "PBE0-D3(BJ)": 7.35, "r²SCAN-D4": 7.73, "B2GP-PLYP-D3(BJ)": 7.69, "CCSD(T)": 7.63}, "agreement": "They agree on its sign, and span 0.38 eV (5% of ωB97M-V's).", "of_which_eV": {"zero-point": 0.17, "spin–orbit": 0.0}}, "the_ion's_relaxation_from_the_neutral's_structure_in_ωB97M-V_eV": -3.09, "the_orbital_that_is_emptied_in_ωB97M-V": {"percent_on": {"C 2p": 60, "V 3d": 28}, "rms_radius_Å": 1.5, "without_that_electron_it_is_a": "doublet"}, "notes": ["V(O)Me3⁺ has 2 new V–H contacts at a bonding distance (1.96, 2.10 Å) and 1 new C–C contact at a bonding distance (1.54 Å).", "A spectrum is unlikely to show the adiabatic value, since that form is so unlike the neutral, and a barrier may lie between them.", "In the search's def2-SVP, the lowest form with the neutral's bonds is a doublet 2.5 eV higher, which may not be a minimum."]}, "attachment": {"vertical_electron_affinity": {"eV": {"ωB97M-V": 1.07, "PBE0-D3(BJ)": 0.93, "r²SCAN-D4": 0.6, "B2GP-PLYP-D3(BJ)": 0.47, "CCSD(T)": 0.78}, "agreement": "They agree on its sign, and span 0.60 eV (56% of ωB97M-V's).", "of_which_eV": {"spin–orbit": 0.0}}, "adiabatic_electron_affinity": {"eV": {"ωB97M-V": 1.65, "PBE0-D3(BJ)": 1.49, "r²SCAN-D4": 1.18, "B2GP-PLYP-D3(BJ)": 1.11, "CCSD(T)": 1.4}, "agreement": "They agree on its sign, and span 0.54 eV (33% of ωB97M-V's).", "of_which_eV": {"zero-point": 0.07, "spin–orbit": 0.0}}, "anion's_vertical_detachment_energy": {"eV": {"ωB97M-V": 2.1, "PBE0-D3(BJ)": 1.94, "r²SCAN-D4": 1.57, "B2GP-PLYP-D3(BJ)": 1.42, "CCSD(T)": 1.74}, "agreement": "They agree on its sign, and span 0.68 eV (32% of ωB97M-V's).", "of_which_eV": {"spin–orbit": 0.0}}, "the_ion's_relaxation_from_the_neutral's_structure_in_ωB97M-V_eV": -0.51, "the_extra_electron's_orbital_in_the_relaxed_anion_in_ωB97M-V": {"percent_on": {"V 3d": 84, "C 2p": 6, "H 1s": 4}, "rms_radius_Å": 1.2, "without_that_electron_it_is_a": "singlet"}}, "breaking": {"a_threshold_is": "The least energy that an electron has to bring, for two parts at rest in their lowest forms. An ion can appear later than that, since no barrier or rate of breaking is calculated, and attachment happens only at the molecule's resonances, which aren't calculated either. A negative threshold means that the step gives out energy. To break a bond into neutrals or an ion pair, an electron usually has to excite the molecule first, which can take several eV more than the energy given. Only the breaks that are listed were calculated, and another, such as one within a ligand or the loss of H2 or HX, may need less.", "breaks": [{"parts": [{"species": "VMe3", "name": "trimethylvanadium", "spins": {"VMe3": "triplet", "VMe3⁺": "quartet", "VMe3⁻": "quartet"}, "in_ωB97M-V_eV": {"adiabatic ionisation energy, to VMe3⁺ (rearranged)": 6.51, "adiabatic electron affinity": 1.09}, "notes": ["VMe3⁺ has 2 new V–H contacts at a bonding distance (2.03, 2.05 Å) and 1 new C–C contact at a bonding distance (1.53 Å).", "In the search's def2-SVP, the lowest form with the neutral's bonds is a doublet 1.4 eV higher, which may not be a minimum."]}, {"species": "O", "name": "oxygen atom", "spins": {"O": "triplet", "O⁺": "quartet", "O⁻": "doublet"}, "in_ωB97M-V_eV": {"adiabatic ionisation energy": 13.79, "adiabatic electron affinity": 1.47}}], "thresholds": [{"bond dissociation energy at 0 K": "V(O)Me3 → VMe3 + O", "eV": {"ωB97M-V": 6.26, "PBE0-D3(BJ)": 6.32, "r²SCAN-D4": 7.13, "B2GP-PLYP-D3(BJ)": 7.32, "CCSD(T)": 7.14}, "agreement": "They agree on its sign, and span 1.06 eV (17% of ωB97M-V's).", "of_which_eV": {"zero-point": -0.17, "spin–orbit": 0.0}}, {"dissociative ionisation": "e⁻ + V(O)Me3 → VMe3⁺ (rearranged) + O + 2 e⁻", "eV": {"ωB97M-V": 12.77, "PBE0-D3(BJ)": 12.81, "r²SCAN-D4": 13.86, "B2GP-PLYP-D3(BJ)": 13.82, "CCSD(T)": 13.77}, "agreement": "They agree on its sign, and span 1.09 eV (9% of ωB97M-V's).", "of_which_eV": {"zero-point": 0.06, "spin–orbit": 0.0}, "dissociation_energy_of_V(O)Me3⁺_into_these_in_ωB97M-V_eV": 5.42}, {"dissociative ionisation": "e⁻ + V(O)Me3 → VMe3 + O⁺ + 2 e⁻", "eV": {"ωB97M-V": 20.05, "PBE0-D3(BJ)": 20.15, "r²SCAN-D4": 20.82, "B2GP-PLYP-D3(BJ)": 20.97, "CCSD(T)": 20.64}, "agreement": "They agree on its sign, and span 0.92 eV (5% of ωB97M-V's).", "of_which_eV": {"zero-point": -0.17, "spin–orbit": 0.0}, "dissociation_energy_of_V(O)Me3⁺_into_these_in_ωB97M-V_eV": 12.69}, {"dissociative attachment": "e⁻ + V(O)Me3 → VMe3⁻ + O", "eV": {"ωB97M-V": 5.17, "PBE0-D3(BJ)": 5.28, "r²SCAN-D4": 6.13, "B2GP-PLYP-D3(BJ)": 6.29, "CCSD(T)": 6.02}, "agreement": "They agree on its sign, and span 1.12 eV (22% of ωB97M-V's).", "of_which_eV": {"zero-point": -0.23, "spin–orbit": 0.0}, "dissociation_energy_of_V(O)Me3⁻_into_these_in_ωB97M-V_eV": 6.82}, {"dissociative attachment": "e⁻ + V(O)Me3 → VMe3 + O⁻", "eV": {"ωB97M-V": 4.79, "PBE0-D3(BJ)": 4.96, "r²SCAN-D4": 5.64, "B2GP-PLYP-D3(BJ)": 5.95, "CCSD(T)": 5.75}, "agreement": "They agree on its sign, and span 1.16 eV (24% of ωB97M-V's).", "of_which_eV": {"zero-point": -0.17, "spin–orbit": 0.0}, "dissociation_energy_of_V(O)Me3⁻_into_these_in_ωB97M-V_eV": 6.44}, {"ion pair": "e⁻ + V(O)Me3 → VMe3⁺ (rearranged) + O⁻ + e⁻", "eV": {"ωB97M-V": 11.3, "PBE0-D3(BJ)": 11.44, "r²SCAN-D4": 12.37, "B2GP-PLYP-D3(BJ)": 12.44, "CCSD(T)": 12.38}, "agreement": "They agree on its sign, and span 1.14 eV (10% of ωB97M-V's).", "of_which_eV": {"zero-point": 0.06, "spin–orbit": 0.0}}]}, {"parts": [{"species": "V(O)Me2", "name": "dimethyloxovanadium", "spins": {"V(O)Me2": "doublet", "V(O)Me2⁺": "singlet", "V(O)Me2⁻": "triplet"}, "in_ωB97M-V_eV": {"adiabatic ionisation energy": 8.16, "adiabatic electron affinity": 1.67}}, {"species": "CH3", "name": "methyl radical", "spins": {"CH3": "doublet", "CH3⁺": "singlet", "CH3⁻": "singlet"}, "in_ωB97M-V_eV": {"adiabatic ionisation energy": 9.74, "adiabatic electron affinity": 0.05}}], "thresholds": [{"bond dissociation energy at 0 K": "V(O)Me3 → V(O)Me2 + CH3", "eV": {"ωB97M-V": 2.33, "PBE0-D3(BJ)": 2.34, "r²SCAN-D4": 2.5, "B2GP-PLYP-D3(BJ)": 2.71, "CCSD(T)": 2.62}, "agreement": "They agree on its sign, and span 0.38 eV (16% of ωB97M-V's).", "of_which_eV": {"zero-point": -0.17, "spin–orbit": 0.0}}, {"dissociative ionisation": "e⁻ + V(O)Me3 → V(O)Me2⁺ + CH3 + 2 e⁻", "eV": {"ωB97M-V": 10.49, "PBE0-D3(BJ)": 10.48, "r²SCAN-D4": 10.48, "B2GP-PLYP-D3(BJ)": 10.42, "CCSD(T)": 10.46}, "agreement": "They agree on its sign, and span 0.07 eV (1% of ωB97M-V's).", "of_which_eV": {"zero-point": -0.12, "spin–orbit": 0.0}, "dissociation_energy_of_V(O)Me3⁺_into_these_in_ωB97M-V_eV": 3.13}, {"dissociative ionisation": "e⁻ + V(O)Me3 → V(O)Me2 + CH3⁺ + 2 e⁻", "eV": {"ωB97M-V": 12.06, "PBE0-D3(BJ)": 12.33, "r²SCAN-D4": 12.65, "B2GP-PLYP-D3(BJ)": 12.48, "CCSD(T)": 12.43}, "agreement": "They agree on its sign, and span 0.59 eV (5% of ωB97M-V's).", "of_which_eV": {"zero-point": -0.12, "spin–orbit": 0.0}, "dissociation_energy_of_V(O)Me3⁺_into_these_in_ωB97M-V_eV": 4.71}, {"dissociative attachment": "e⁻ + V(O)Me3 → V(O)Me2⁻ + CH3", "eV": {"ωB97M-V": 0.66, "PBE0-D3(BJ)": 0.77, "r²SCAN-D4": 1.17, "B2GP-PLYP-D3(BJ)": 1.37, "CCSD(T)": 1.12}, "agreement": "They agree on its sign, and span 0.71 eV (108% of ωB97M-V's).", "of_which_eV": {"zero-point": -0.23, "spin–orbit": 0.0}, "dissociation_energy_of_V(O)Me3⁻_into_these_in_ωB97M-V_eV": 2.31}, {"dissociative attachment": "e⁻ + V(O)Me3 → V(O)Me2 + CH3⁻", "eV": {"ωB97M-V": 2.28, "PBE0-D3(BJ)": 2.41, "r²SCAN-D4": 2.63, "B2GP-PLYP-D3(BJ)": 2.76, "CCSD(T)": 2.56}, "agreement": "They agree on its sign, and span 0.48 eV (21% of ωB97M-V's).", "of_which_eV": {"zero-point": -0.2, "spin–orbit": 0.0}, "dissociation_energy_of_V(O)Me3⁻_into_these_in_ωB97M-V_eV": 3.92}, {"ion pair": "e⁻ + V(O)Me3 → V(O)Me2⁻ + CH3⁺ + e⁻", "eV": {"ωB97M-V": 10.4, "PBE0-D3(BJ)": 10.76, "r²SCAN-D4": 11.33, "B2GP-PLYP-D3(BJ)": 11.15, "CCSD(T)": 10.93}, "agreement": "They agree on its sign, and span 0.93 eV (9% of ωB97M-V's).", "of_which_eV": {"zero-point": -0.19, "spin–orbit": 0.0}}]}], "notes": ["In ωB97M-V the lowest dissociative ionisation here is e⁻ + V(O)Me3 → V(O)Me2⁺ + CH3 + 2 e⁻, at 10.49 eV. It's the lowest in the other methods too.", "In ωB97M-V the lowest dissociative attachment here is e⁻ + V(O)Me3 → V(O)Me2⁻ + CH3, at 0.66 eV. It's the lowest in the other methods too."]}, "structures": [{"species": "V(O)Me3", "spin": "singlet", "in_ωB97X-D3(BJ)": {"parts": [{"part": "V", "count": 1, "Hirshfeld_charge_e": 0.52}, {"part": "O", "count": 1, "distances_Å": {"V–O": 1.551}, "Hirshfeld_charge_e": -0.3}, {"part": "Me", "count": 3, "distances_Å": {"V–C": 2.002}, "Hirshfeld_charge_e": -0.07}], "angles_degrees": {"C–V–C": [111], "C–V–O": [108]}, "zero_point_energy_eV": 2.948, "atoms_Å": "V 0.000 0.000 0.000; O -0.885 -1.237 -0.303; C -0.335 0.537 1.900; H -1.399 0.792 2.034; H 0.293 1.415 2.130; H -0.081 -0.295 2.576; C 1.910 -0.535 -0.275; H 2.169 -1.363 0.405; H 2.061 -0.868 -1.315; H 2.551 0.339 -0.063; C -0.533 1.455 -1.268; H 0.087 2.344 -1.058; H -0.372 1.124 -2.307; H -1.598 1.701 -1.133"}}, {"species": "V(O)Me3⁺", "spin": "doublet", "⟨S²⟩_in_ωB97M-V": 0.77, "starts_relaxed": {"by the learned potential": 20, "by DFT": 3}, "in_ωB97X-D3(BJ)": {"parts": [{"part": "V", "count": 1, "Hirshfeld_charge_e": 0.69, "Hirshfeld_spin": 1.05}, {"part": "O", "count": 1, "distances_Å": {"V–O": 1.53}, "Hirshfeld_charge_e": -0.22, "Hirshfeld_spin": -0.1}, {"part": "Me", "count": 1, "distances_Å": {"V–C": 2.325}, "Hirshfeld_charge_e": 0.26, "Hirshfeld_spin": 0.02}, {"part": "Me", "count": 1, "distances_Å": {"V–C": 2.394}, "Hirshfeld_charge_e": 0.25, "Hirshfeld_spin": 0.02}, {"part": "Me", "count": 1, "distances_Å": {"V–C": 1.983}, "Hirshfeld_charge_e": 0.02, "Hirshfeld_spin": -0.01}], "angles_degrees": {"C–V–C": [38, 108, 119], "C–V–O": [109, 111, 126]}, "zero_point_energy_eV": 3.115, "atoms_Å": "V 0.000 0.000 0.000; O -0.473 -1.320 -0.611; C 1.286 0.236 1.923; H 0.331 -0.346 2.042; H 1.068 1.319 1.848; H 1.737 0.085 2.914; C 2.230 -0.279 0.825; H 2.431 -1.355 0.920; H 1.937 -0.098 -0.255; H 3.179 0.274 0.856; C 0.016 1.437 -1.365; H 0.809 2.183 -1.182; H 0.041 1.107 -2.413; H -0.975 1.906 -1.165"}}, {"species": "V(O)Me3⁻", "spin": "doublet", "⟨S²⟩_in_ωB97M-V": 0.76, "starts_relaxed": {"by the learned potential": 20, "by DFT": 2}, "in_ωB97X-D3(BJ)": {"parts": [{"part": "V", "count": 1, "Hirshfeld_charge_e": 0.35, "Hirshfeld_spin": 0.99}, {"part": "O", "count": 1, "distances_Å": {"V–O": 1.598}, "Hirshfeld_charge_e": -0.45, "Hirshfeld_spin": -0.05}, {"part": "Me", "count": 2, "distances_Å": {"V–C": 2.115}, "Hirshfeld_charge_e": -0.3, "Hirshfeld_spin": 0.02}, {"part": "Me", "count": 1, "distances_Å": {"V–C": 2.09}, "Hirshfeld_charge_e": -0.29, "Hirshfeld_spin": 0.03}], "angles_degrees": {"C–V–C": [101, 112], "C–V–O": [106, 117]}, "zero_point_energy_eV": 2.875, "atoms_Å": "V 0.000 0.000 0.000; O -1.009 -1.141 -0.482; C -0.333 0.829 1.916; H -1.404 1.059 2.071; H 0.233 1.774 2.036; H -0.021 0.143 2.731; C 2.056 -0.299 -0.398; H 2.507 -1.049 0.284; H 2.215 -0.656 -1.433; H 2.620 0.647 -0.279; C -0.402 1.656 -1.210; H 0.292 2.460 -0.891; H -0.223 1.463 -2.284; H -1.435 2.036 -1.094"}}], "notes_on_the_results": {"doubts": ["ωB97M-V is 1.08 eV from CCSD(T) for e⁻ + V(O)Me3 → VMe3⁺ (rearranged) + O⁻ + e⁻ (and over 0.35 eV for the anion's vertical detachment energy and 8 more thresholds), so the main value is unsure.", "CCSD(T) is unsure, since its triples move it by 1.70 eV for e⁻ + V(O)Me3 → VMe3⁺ (rearranged) + O + 2 e⁻ (and over 0.6 eV for 7 more thresholds).", "In the reference determinant of B2GP-PLYP-D3(BJ), V(O)Me3⁺ at the neutral's structure is a mixture of spins (⟨S²⟩ is 0.98, against 0.75 for a pure doublet), which makes B2GP-PLYP-D3(BJ) less sure."]}, "run_times": ["ωB97X-D3(BJ) relaxations of a neutral species, with its vibrations, and its single points in four functionals and with spin–orbit coupling, and its ions at that structure, its Hartree–Fock orbitals and its dipole in small fields, in PySCF, 5 runs (1 to 14 atoms): 35 to 1,313 s each on 4 vCPUs (AMD EPYC).", "CCSD(T) in a quadruple-zeta basis, in PySCF, 18 runs (10 to 14 atoms): 94 to 2,521 s each on 16 vCPUs (AMD EPYC, Intel Xeon).", "search over the ions' shapes, conformers and spins, with the learned potential OrbMol-v2, 4 runs (4 to 14 atoms): 24 to 50 s each on 4 vCPUs (AMD EPYC, Intel Xeon).", "ωB97X-D3(BJ) relaxations of a cation, with its vibrations, and its single points in four functionals and with spin–orbit coupling, in PySCF, 5 runs (1 to 14 atoms): 7 to 1,137 s each on 4 vCPUs (AMD EPYC).", "ωB97X-D3(BJ) relaxations of an anion, with its vibrations, and its single points in four functionals and with spin–orbit coupling, in PySCF, 5 runs (1 to 14 atoms): 10 to 1,714 s each on 4 vCPUs (AMD EPYC).", "CCSD(T) in a quadruple-zeta basis, in PySCF, 6 runs (1 to 4 atoms): 5 to 14 s each on 4 vCPUs (AMD EPYC)."]}